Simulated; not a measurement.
{"material": "amorphous SiO₂/largely crystalline HfO₂ with an oxide layer of 50% La and 50% Pr", "family": "dipole layers between amorphous silica and largely crystalline hafnia", "design": {"dopant": "Pr", "codopant": "La", "share": 50}, "added_cations_1e14_per_cm2": {"La": 3.63, "Pr": 3.63}, "method": "Learned potentials made this structure. NEP89 quenched the two films, and PET-MAD relaxed them, and then, with every mass set to 25 u, melted the middle of the stack at 5000 K, held it at 3200 K for 4.5 ps, cooled it to 1400 K in 9 ps and then to 100 K, and relaxed it. r²SCAN in our DFT code at 500 eV (PAW, Γ point, dipole correction) then relaxed it for up to 12 steps, towards 0.12 eV/Å. Atoms tagged 0 stayed where the potentials put them, and those tagged 2 moved as one body. The undoped stacks' and crystalline oxides' values were calculated beforehand in our DFT code, with the same PAW files. A threshold shift is the vacuum step of a blank, which is the same stack with a layer of HfO₂, less this stack's. The learned potential is poor for open 4f shells, so it melted La in place of Pr, and only the DFT relaxation tells the two apart. There Pr is trivalent, with its 4f electrons held in the core, so their levels are left out of the gap.", "check_against_measurements": "This method missed its check: for six elements, differences between mean shifts were 0.32 V off, where 0.25 was allowed and predicting no change gives 0.44. That supports a large change's direction, and not its size. The other quantities are unchecked. No measured shift was compared for Pr.", "limits": "There is no silicon channel, gate metal or fixed charge, and the layer was put at the interface by hand. The potentials have no explicit long-range electrostatics. PET-MAD's energies favour large dipoles more than r²SCAN's do, so it probably exaggerates differences between layers. The slab's free faces can set its gap. The melt's height is fixed by an assumed volume for each oxide, which the added thickness mostly repeats.", "note": "This is one small glass. Its step scatters from glass to glass by 0.6 to 1.2 V, depending on the layer, so only the mean of many is a prediction. A state's shares are as our DFT code divides it among the atoms, and another division would give other shares.", "caution": "Some of these results are doubtful; see the notes after them.", "zero_of_the_shifts": "The blank only adds HfO₂ to HfO₂, which should shift nothing, yet its vacuum step lies 0.26 ± 0.05 V from that of the stack with no layer, for an unknown cause. So the zero of these shifts is unsure by about that much, and those from the blank were mostly more negative than the measured ones.", "threshold_shift_of_all_cells_V": {"mean": -0.665, "standard_error": 0.074, "cells": 126, "mean_from_the_stack_with_no_layer": -0.4}, "r2SCAN": {"vacuum_step_hafnia_less_silica_eV": 0.311, "slab_gap_eV": 3.804, "highest_filled_state_shares": {"Si": 0.0, "O": 0.95, "Hf": 0.05, "Pr": 0.0, "La": 0.0}, "lowest_empty_state_shares": {"Si": 0.26, "O": 0.65, "Hf": 0.0, "Pr": 0.07, "La": 0.01}, "threshold_shift_V": -1.559, "largest_force_left_eV_per_angstrom": 0.056, "dopants": {"La": {"effective_coordination_number": 5.5, "oxygen_bond_angstrom": 2.444, "share_of_its_oxygens_on_Si": 0.23, "share_of_its_oxygens_on_Hf": 0.77}, "Pr": {"effective_coordination_number": 5.25, "oxygen_bond_angstrom": 2.431, "share_of_its_oxygens_on_Si": 0.5, "share_of_its_oxygens_on_Hf": 0.59}}, "Si_O_Si_bridges": 42, "oxygens_on_one_Si": 12, "O_O_bonds": 0}, "structure_from_the_learned_potentials": {"cell_angstrom": [10.5, 10.5, 30.0], "elements": "Si O O O O O O Si O Si O O Si O Si Si O O O O O O O Si O Si Si Si O Si O O Si O Si O O O Si Si O O O O O O Si Si O O O O O O Si Si O O O O O Si Si O O O O Si O Si O Si Hf O O Hf O O Hf Hf Hf O O Hf O O Hf O O O O O O Hf Hf O O Hf O O O O O O O O Hf O O Hf O O Hf Hf O O Hf O O O O O O Hf O Hf O O O Hf O O O Hf Hf Hf Hf O O O O O Hf Hf Pr La La O O Pr O O O O O O O O Pr O O La Pr La", "tags": "11101010101011101001100101010110001111101001011000011100110100110100000121111222111222112121221211121112111222122122121122212111121221212121222211111111111111111111", "positions_angstrom": [[1.839, 4.078, 13.813], [1.481, 0.249, 10.525], [0.072, 7.517, 12.384], [4.388, 4.452, 6.363], [2.483, 6.39, 12.158], [7.135, 4.186, 6.296], [2.173, 3.588, 12.251], [8.097, 5.47, 6.671], [9.072, 8.483, 14.381], [2.338, 1.19, 6.107], [6.141, 1.342, 10.077], [5.652, 2.505, 7.74], [5.107, 8.38, 9.75], [7.451, 6.518, 10.188], [8.108, 8.093, 15.64], [0.326, 8.301, 8.732], [5.365, 3.282, 11.542], [5.387, 7.601, 8.34], [7.51, 8.94, 7.274], [4.717, 0.855, 12.22], [0.61, 5.197, 13.564], [2.685, 3.723, 8.075], [7.8, 0.941, 7.864], [0.897, 3.617, 11.215], [9.202, 10.196, 5.718], [6.977, 3.379, 11.87], [0.176, 9.542, 6.05], [0.899, 6.158, 12.243], [9.549, 5.746, 5.97], [4.784, 1.848, 10.957], [8.118, 8.285, 11.988], [5.148, 8.707, 6.078], [6.307, 1.23, 8.512], [0.181, 9.492, 7.664], [2.437, 9.472, 10.552], [3.002, 4.874, 14.614], [9.357, 8.42, 9.613], [3.888, 9.469, 9.751], [7.365, 5.114, 9.403], [5.132, 10.328, 6.335], [1.255, 2.835, 14.654], [1.743, 5.409, 6.135], [5.978, 4.854, 8.576], [0.497, 5.19, 10.98], [0.517, 6.892, 7.942], [3.54, 2.026, 9.873], [3.673, 7.498, 12.218], [0.481, 6.482, 6.368], [0.49, 7.967, 5.582], [2.345, 2.781, 5.649], [3.814, 0.568, 5.789], [6.629, 8.982, 10.079], [1.546, 8.324, 9.756], [10.207, 2.797, 11.923], [2.765, 4.144, 6.505], [6.256, 7.944, 7.01], [7.67, 3.924, 10.455], [4.672, 7.328, 10.915], [8.501, 5.274, 8.246], [7.27, 4.37, 13.128], [6.557, 0.323, 5.672], [7.849, 10.387, 6.603], [7.934, 8.033, 10.391], [7.584, 0.841, 18.124], [1.267, 0.123, 5.477], [1.01, 2.797, 9.779], [5.297, 0.058, 7.96], [2.272, 2.344, 8.82], [1.971, 1.234, 7.69], [5.749, 4.013, 7.186], [7.004, 6.656, 6.391], [9.48, 8.622, 12.848], [9.977, 2.184, 24.087], [6.604, 3.131, 18.33], [2.072, 4.378, 20.627], [6.466, 5.779, 20.245], [7.445, 0.003, 20.672], [3.579, 3.932, 24.514], [2.137, 7.431, 22.992], [4.728, 5.681, 24.08], [8.933, 5.214, 17.326], [8.246, 6.473, 15.862], [1.86, 7.425, 20.864], [9.975, 5.683, 24.096], [5.977, 5.682, 22.495], [6.019, 0.431, 24.462], [7.1, 2.022, 19.952], [7.183, 3.992, 20.885], [8.828, 7.434, 24.523], [9.774, 7.884, 18.91], [8.831, 0.44, 24.522], [10.257, 10.373, 19.3], [8.828, 3.932, 24.518], [4.726, 9.178, 24.086], [8.419, 9.528, 18.764], [0.727, 9.176, 22.511], [9.051, 2.255, 20.06], [4.958, 4.177, 17.708], [8.553, 9.055, 16.831], [0.77, 3.934, 24.46], [7.88, 1.317, 14.945], [7.329, 5.723, 18.457], [8.444, 3.572, 16.352], [3.255, 9.18, 22.698], [2.586, 7.928, 16.564], [7.651, 1.94, 12.278], [1.355, 4.274, 18.684], [8.506, 2.184, 22.698], [0.771, 0.433, 24.46], [7.392, 7.433, 22.989], [5.541, 3.444, 15.862], [3.579, 7.431, 24.513], [9.978, 9.182, 24.098], [3.266, 6.073, 20.391], [8.505, 9.185, 22.711], [3.251, 5.682, 22.697], [6.888, 1.946, 16.578], [0.734, 2.182, 22.505], [2.879, 4.077, 17.244], [5.152, 0.868, 20.158], [0.725, 5.686, 22.509], [3.258, 2.18, 22.704], [6.02, 3.938, 24.461], [3.366, 0.918, 19.226], [3.58, 0.429, 24.517], [5.581, 9.315, 20.38], [4.254, 2.245, 18.003], [6.466, 8.812, 18.683], [7.613, 7.335, 20.904], [7.393, 0.434, 22.994], [9.978, 4.812, 19.106], [8.504, 5.684, 22.708], [6.019, 7.428, 24.456], [2.508, 5.957, 16.384], [7.39, 3.934, 22.989], [0.283, 1.456, 20.323], [4.726, 2.181, 24.093], [2.346, 6.188, 18.596], [5.98, 2.188, 22.51], [4.728, 4.84, 19.608], [0.769, 7.434, 24.47], [5.98, 9.177, 22.504], [2.141, 3.931, 22.988], [2.142, 0.43, 22.99], [5.835, 5.744, 14.594], [3.258, 1.896, 15.96], [9.904, 6.538, 20.668], [4.541, 7.336, 13.543], [4.909, 7.263, 20.544], [9.777, 0.912, 10.706], [0.557, 5.313, 16.825], [2.112, 0.52, 20.812], [6.542, 8.314, 15.205], [5.393, 0.583, 15.751], [3.854, 9.372, 19.203], [4.638, 6.028, 16.654], [1.437, 2.271, 18.918], [9.825, 10.144, 12.509], [6.453, 0.094, 13.6], [2.85, 8.906, 12.03], [2.706, 0.19, 17.385], [9.207, 2.988, 14.131], [1.475, 8.716, 18.597], [4.775, 8.865, 16.907]]}, "structure_after_r2SCAN": {"cell_angstrom": [10.5, 10.5, 30.0], "elements": "Si O O O O O O Si O Si O O Si O Si Si O O O O O O O Si O Si Si Si O Si O O Si O Si O O O Si Si O O O O O O Si Si O O O O O O Si Si O O O O O Si Si O O O O Si O Si O Si Hf O O Hf O O Hf Hf Hf O O Hf O O Hf O O O O O O Hf Hf O O Hf O O O O O O O O Hf O O Hf O O Hf Hf O O Hf O O O O O O Hf O Hf O O O Hf O O O Hf Hf Hf Hf O O O O O Hf Hf Pr La La O O Pr O O O O O O O O Pr O O La Pr La", "tags": "11101010101011101001100101010110001111101001011000011100110100110100000121111222111222112121221211121112111222122122121122212111121221212121222211111111111111111111", "positions_angstrom": [[1.849, 4.025, 13.572], [1.508, 0.274, 10.456], [0.062, 7.5, 12.132], [4.388, 4.452, 6.363], [2.47, 6.384, 11.915], [7.135, 4.186, 6.296], [2.148, 3.572, 12.0], [8.097, 5.47, 6.671], [9.25, 8.248, 14.274], [2.338, 1.19, 6.107], [6.105, 1.314, 10.064], [5.652, 2.505, 7.74], [5.105, 8.393, 9.741], [7.473, 6.525, 10.209], [8.082, 7.943, 15.379], [0.326, 8.301, 8.732], [5.391, 3.237, 11.531], [5.387, 7.601, 8.34], [7.51, 8.94, 7.274], [4.624, 0.811, 12.166], [0.649, 5.188, 13.375], [2.685, 3.723, 8.075], [7.8, 0.941, 7.864], [0.821, 3.626, 11.046], [9.202, 10.196, 5.718], [7.021, 3.274, 11.804], [0.176, 9.542, 6.05], [0.894, 6.143, 12.047], [9.549, 5.746, 5.97], [4.754, 1.831, 10.947], [8.14, 8.438, 11.934], [5.148, 8.707, 6.078], [6.307, 1.23, 8.512], [0.181, 9.492, 7.664], [2.439, 9.489, 10.529], [3.05, 4.766, 14.343], [9.349, 8.441, 9.575], [3.883, 9.47, 9.72], [7.367, 5.12, 9.405], [5.132, 10.328, 6.335], [1.251, 2.764, 14.376], [1.743, 5.409, 6.135], [5.978, 4.854, 8.576], [0.445, 5.192, 10.788], [0.517, 6.892, 7.942], [3.531, 2.049, 9.854], [3.629, 7.489, 12.183], [0.481, 6.482, 6.368], [0.49, 7.967, 5.582], [2.345, 2.781, 5.649], [3.814, 0.568, 5.789], [6.631, 8.996, 10.036], [1.554, 8.337, 9.733], [10.146, 2.823, 11.783], [2.765, 4.144, 6.505], [6.256, 7.944, 7.01], [7.671, 3.895, 10.401], [4.714, 7.372, 10.937], [8.501, 5.274, 8.246], [7.334, 4.228, 13.072], [6.557, 0.323, 5.672], [7.849, 10.387, 6.603], [7.936, 8.057, 10.367], [7.497, 0.638, 17.867], [1.267, 0.123, 5.477], [0.926, 2.766, 9.646], [5.297, 0.058, 7.96], [2.272, 2.344, 8.82], [1.971, 1.234, 7.69], [5.749, 4.013, 7.186], [7.004, 6.656, 6.391], [9.571, 8.612, 12.766], [9.842, 1.956, 23.779], [6.467, 2.922, 18.082], [1.955, 4.133, 20.299], [6.331, 5.56, 19.964], [7.349, -0.23, 20.39], [3.444, 3.704, 24.206], [2.001, 7.203, 22.684], [4.592, 5.453, 23.772], [8.858, 5.068, 17.069], [8.059, 6.314, 15.61], [1.736, 7.208, 20.541], [9.84, 5.455, 23.788], [5.842, 5.454, 22.187], [5.884, 0.203, 24.153], [7.002, 1.81, 19.683], [7.077, 3.778, 20.589], [8.692, 7.206, 24.214], [9.655, 7.637, 18.638], [8.695, 0.212, 24.214], [10.181, 10.158, 18.976], [8.693, 3.704, 24.209], [4.59, 8.95, 23.778], [8.325, 9.31, 18.533], [0.591, 8.948, 22.202], [8.96, 2.033, 19.756], [4.847, 3.981, 17.418], [8.481, 8.865, 16.607], [0.635, 3.706, 24.152], [7.873, 1.117, 14.773], [7.269, 5.511, 18.212], [8.375, 3.399, 16.164], [3.119, 8.952, 22.39], [2.447, 7.765, 16.336], [7.7, 1.814, 12.105], [1.279, 4.044, 18.345], [8.371, 1.956, 22.39], [0.635, 0.205, 24.152], [7.257, 7.205, 22.68], [5.511, 3.322, 15.587], [3.443, 7.203, 24.204], [9.842, 8.954, 23.789], [3.14, 5.84, 20.104], [8.37, 8.957, 22.403], [3.116, 5.454, 22.389], [6.81, 1.764, 16.356], [0.598, 1.954, 22.196], [2.795, 3.884, 16.909], [5.071, 0.635, 19.816], [0.59, 5.458, 22.2], [3.122, 1.952, 22.395], [5.884, 3.71, 24.152], [3.286, 0.7, 18.909], [3.444, 0.201, 24.208], [5.476, 9.071, 20.08], [4.158, 2.041, 17.678], [6.352, 8.608, 18.375], [7.466, 7.144, 20.596], [7.258, 0.206, 22.686], [9.906, 4.564, 18.781], [8.369, 5.456, 22.399], [5.883, 7.2, 24.148], [2.423, 5.815, 16.121], [7.255, 3.706, 22.68], [0.195, 1.254, 19.991], [4.59, 1.953, 23.785], [2.253, 5.972, 18.297], [5.844, 1.96, 22.202], [4.612, 4.634, 19.311], [0.634, 7.206, 24.162], [5.844, 8.949, 22.195], [2.006, 3.703, 22.68], [2.007, 0.202, 22.681], [5.786, 5.576, 14.432], [3.173, 1.682, 15.643], [9.758, 6.246, 20.358], [4.39, 7.272, 13.555], [4.771, 7.042, 20.251], [9.785, 0.872, 10.686], [0.469, 5.132, 16.498], [2.006, 0.289, 20.476], [6.592, 8.279, 14.803], [5.327, 0.423, 15.477], [3.744, 9.145, 18.916], [4.561, 5.893, 16.437], [1.338, 2.046, 18.561], [9.969, 10.135, 12.522], [6.424, -0.078, 13.445], [2.83, 8.915, 12.007], [2.667, -0.029, 17.066], [9.234, 2.788, 14.05], [1.391, 8.504, 18.404], [4.647, 8.688, 16.618]]}, "notes_on_the_results": {"known_limit": "Where our DFT code holds a lanthanide's 4f shell in the core, it uses pslibrary's PAW files with an added f projector. That projector was set by agreement with VASP, so a repeat in VASP isn't wholly independent. "}, "run_times": ["melt and quench of 2 cells with the learned potential PET-MAD, 64 runs (164 atoms): 2,612 to 6,873 s each on 4 vCPUs (AMD EPYC, Intel Xeon).", "r²SCAN relaxation in our DFT code, 126 runs (164 atoms): 172 to 1,145 s each on 16 vCPUs (AMD EPYC, Intel Xeon).", "HSE06 single point in our DFT code, 4 runs (164 atoms): 485 to 807 s each on 16 vCPUs (AMD EPYC, Intel Xeon)."]}